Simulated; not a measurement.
{"formula": "Sr2AlTaO6", "space_group": "Fm-3m", "property": "lattice thermal conductivity", "of": {"temperature_K": 300}, "method": {"name": "the phonons' Boltzmann equation with three-phonon, four-phonon and isotope scattering, and wave-like tunnelling between branches, on forces from r²SCAN", "program": "The DFT code, phono3py 4.13 and FourPhonon 1.3, with our own scripts for the force constants", "known_error": "In our test of r²SCAN near 300 K on 44 crystals that are bonded in three dimensions, it lay typically 13% above single crystals' measured values and 50% above polycrystals', and one in ten was off by a factor of 2."}, "notes": ["The crystal is taken as perfectly ordered, and any mixing of its elements on one kind of site, as in a solid solution, would usually lower the conductivity, and greatly if their masses differ widely.", "The conductivity is a mean over directions, for the perfect lattice as it is at 0 K, whether or not that survives to this temperature.", "The force constants were fitted to the forces in 52 randomly displaced supercells, with Born charges found by perturbation theory with r²SCAN.", "The strongest bonds set the cubic forces' share, which says little of a loosely held atom.", "The carriers' medians are weighted by the heat that each mode carries, and that of the free path needn't be the product of the other two. These medians follow whichever modes still carry the heat, so more scattering can raise them.", "Branches are counted from the lowest at each wavevector.", "The phonons' mesh has 729 wavevectors, and a listed mode's share of the heat is that of all its equivalent wavevectors together. The modes nearest Γ also stand for the longer waves that the mesh misses, so their shares, and those of the lowest frequencies, depend on the mesh. The four-phonon rates are sampled at random, so the lifetime and share of a mode that is scattered mostly that way can be far off.", "Tunnelling between branches is in the conductivity, and is left out of the shares of the heat and of the medians.", "The grains' walls are taken to scatter every phonon.", "Wavevectors q are in the reciprocal axes of the conventional cell.", "The values leave out spin–orbit coupling.", "The remaining notes are on the crystal's structure and ground state.", "In a wide-gap oxide of Ti, V, Nb, Ta, Mo or W, the gap in r²SCAN is typically 0 to 15% below the measured edge of absorption, by our tests.", "With spin–orbit coupling a gap in r²SCAN is usually too narrow, so it needn't be nearer the real one than the gap without."], "values": {"conductivity_W_per_m_K": 9.0, "isotopically_pure_conductivity_W_per_m_K": 9.0, "conductivity_in_100_nm_grains_W_per_m_K": 7.5, "frequency_below_which_heat_is_carried_in_100_nm_grains_cm-1": {"50%": 166, "90%": 380}, "percent_of_heat_by_the_lowest_three_branches_in_100_nm_grains": 30, "lattice_thermal_diffusivity_mm2_per_s": 3.3, "isochoric_heat_capacity_MJ_per_m3_K": 2.71, "heat_carriers": {"median_free_path_nm": 6.7, "median_speed_km_per_s": 3.7, "median_lifetime_ps": 2.4, "percent_of_heat_capacity_that_carries_half_the_heat": 6.7}, "frequency_below_which_heat_is_carried_cm-1": {"50%": 139, "90%": 372}, "percent_of_heat_by_frequency_cm-1": {"0 to 50": 12, "50 to 100": 27, "100 to 150": 14, "150 to 200": 16, "200 to 250": 7, "250 to 300": 5, "300 to 350": 5, "350 to 400": 7, "400 to 450": 3, "over 450": 3}, "percent_of_heat_by_branch": {"1": 14, "2": 14, "3": 12, "4": 5, "5": 2, "6": 4, "7 to 30": 49}, "modes_that_carry_the_most_heat": [{"branch": 3, "at": "q = (1/9, 1/9, 1/9)", "equivalent_wavevectors": 8, "frequency_cm-1": 59, "speed_km_per_s": 6.9, "lifetime_ps": 13, "percent_of_heat": 5.2}, {"branch": 3, "at": "q = (2/9, 2/9, 0)", "equivalent_wavevectors": 12, "frequency_cm-1": 91, "speed_km_per_s": 5.8, "lifetime_ps": 10, "percent_of_heat": 3.5}, {"branch": 1, "at": "q = (1/9, 1/9, 1/9)", "equivalent_wavevectors": 8, "frequency_cm-1": 33, "speed_km_per_s": 3.7, "lifetime_ps": 24, "percent_of_heat": 2.9}, {"branch": 2, "at": "q = (1/9, 1/9, 1/9)", "equivalent_wavevectors": 8, "frequency_cm-1": 33, "speed_km_per_s": 3.7, "lifetime_ps": 24, "percent_of_heat": 2.9}, {"branch": 2, "at": "q = (2/9, 0, 0)", "equivalent_wavevectors": 6, "frequency_cm-1": 40, "speed_km_per_s": 3.9, "lifetime_ps": 29, "percent_of_heat": 2.6}, {"branch": 1, "at": "q = (2/9, 0, 0)", "equivalent_wavevectors": 6, "frequency_cm-1": 40, "speed_km_per_s": 3.9, "lifetime_ps": 29, "percent_of_heat": 2.6}, {"branch": 1, "at": "q = (1/3, 1/9, 1/9)", "equivalent_wavevectors": 24, "frequency_cm-1": 61, "speed_km_per_s": 3.3, "lifetime_ps": 11, "percent_of_heat": 2.2}, {"branch": 4, "at": "q = (2/9, 0, 0)", "equivalent_wavevectors": 6, "frequency_cm-1": 64, "speed_km_per_s": 6.4, "lifetime_ps": 8.8, "percent_of_heat": 2.1}], "heat_capacity_weighted_anharmonic_linewidth_percent_of_frequency": 1.9, "cubic_forces_at_classical_thermal_displacements_percent_of_harmonic": 12, "four_phonon_percent_of_heat_carrying_phonons_scattering": 16, "tunnelling_percent_of_conductivity": 8}, "structure": {"cell": {"a": 7.787}, "sites": [["Sr", "8c", 0.25, 0.25, 0.25], ["Al", "4a", 0, 0, 0], ["Ta", "4b", 0.5, 0.5, 0.5], ["O", "24e", 0.2457, 0, 0]], "relaxed_in": "r²SCAN", "starting_structure": "a calculated one from the Materials Cloud three-dimensional crystals database, as copied in the data set Massive Atomic Diversity"}, "ground_state": {"method": "r²SCAN", "program": "dft", "energy_above_hull_meV_per_atom": 0, "magnetic_order": "none"}, "notes_on_the_results": {"notes": ["The conductivity would be 23% higher without four-phonon scattering, and 3% lower in the relaxation-time approximation.", "Our own correction for the longest sound waves, which phono3py's mesh samples poorly, gives 9% of the conductivity.", "Tunnelling isn't calculated again for the mean values without four-phonon scattering, with one isotope of each element and in grains, but is held at 0.69 W/(m K).", "By the fitted force constants, the lowest optical mode at Γ is 59 cm⁻¹, with 100% of its kinetic energy on O; and the lowest mode of the waves that double the cell, at L, is 94 cm⁻¹, moving the atoms mostly across the wavevector, with 56% of its kinetic energy on Sr and 36% on Ta. But a separate calculation by frozen waves gave 47 cm⁻¹ for the lowest optical mode at Γ. So at least one of the two calculations is off there, and the conductivity may be too.", "A separate calculation of its harmonic spectrum, by frozen waves, found no imaginary mode at its own wavevectors."]}, "run_times": {"this_property": ["Drawing of randomly displaced supercells: 1 s on 4 vCPUs (AMD EPYC).", "r²SCAN single point, 54 runs: from 11 s (30 atoms, 9 k-points) to 34 s (50 atoms, 9 k-points) on 4 vCPUs (AMD EPYC), summing to 19 min.", "r²SCAN single point, 2 runs (50 atoms, 12 k-points): 10 to 12 s each on 16 vCPUs (AMD EPYC).", "r²SCAN DFPT permittivity and Born charges with their ground state (10 atoms, 4×4×4 k-mesh, further k-points of its own for the field's response): 8 s on 4 vCPUs (AMD EPYC).", "phono3py and FourPhonon, phonon Boltzmann transport with three-phonon scattering and randomly sampled four-phonon processes, after a fit of force constants to given forces (10 atoms, 729 three-phonon q-points): 51 s on 16 vCPUs (AMD EPYC).", "Together these used 95 vCPU-minutes."]}}